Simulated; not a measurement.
{"formula": "CsLiPbCl4", "space_group": "P2_1/m", "property": "spin–orbit splittings at the band edges", "method": {"name": "r²SCAN with spin–orbit coupling", "program": "dft", "known_error": "In our tests on 11 semiconductors with no atom heavier than tellurium, r²SCAN's split-off energies were typically 5% under the measured ones (in Carrier and Wei, arXiv:cond-mat/0403409), while its gaps are usually too narrow, and its spin splittings have had only one test against measurement (Sakano et al., arXiv:1205.3005)."}, "notes": ["The bands, and so the gap, were made self-consistent with spin–orbit coupling, with no atom moved.", "The crystal has an inversion, which with time reversal keeps every level twofold, so no band's spins are split.", "Coordinates of k are in the reciprocal axes of the conventional cell.", "The remaining notes are on the crystal's structure and ground state.", "Without spin–orbit coupling, the gap in r²SCAN+rVV10 of a halide of Tl or Pb is typically about 10% too narrow.", "With spin–orbit coupling a gap in r²SCAN+rVV10 is usually too narrow, so it needn't be nearer the real one than the gap without."], "caution": "The crystal's structure or ground state is in some doubt; see the notes after the results.", "values": {"r²SCAN_gap_without_the_coupling_eV": 4.37, "r²SCAN_gap_with_the_coupling_eV": 3.74, "valence_top_at": "near k = (0, 0.31, 0.5)", "conduction_bottom_at": "near k = (0.5, 0.29, 0)", "valence_spin_splitting_meV": 0, "valence_spin_splitting_coefficient_α_eV_Å": 0, "conduction_spin_splitting_meV": 0, "conduction_spin_splitting_coefficient_α_eV_Å": 0}, "structure": {"cell": {"a": 6.44, "b": 6.975, "c": 10.015, "beta": 118.51}, "sites": [["Cs", "2e", 0.1533, 0.25, 0.4314], ["Li", "2e", 0.6666, 0.25, 0.8074], ["Pb", "2e", 0.2755, 0.25, 0.9568], ["Cl", "2e", 0.841, 0.25, 0.6557], ["Cl", "2e", 0.9347, 0.25, 0.0596], ["Cl", "4f", 0.4196, 0.5062, 0.781]], "relaxed_in": "r²SCAN+rVV10", "starting_structure": "a calculated one from the Alexandria database"}, "ground_state": {"method": "r²SCAN+rVV10", "program": "dft", "energy_above_hull_meV_per_atom": 25, "magnetic_order": "none"}, "notes_on_the_results": {"notes": ["Without the coupling, neither edge is a threefold level that lies clear of the other bands, so no split-off energy is given.", "The remaining notes are on the crystal's structure and ground state.", "The crystal's relaxation moved far from the starting structure."]}, "run_times": {"this_property": ["r²SCAN single point (14 atoms, 24 k-points): 10 s on 4 vCPUs (Intel Xeon).", "r²SCAN single point (14 atoms, 112 k-points): 9 s on 16 vCPUs (Intel Xeon).", "r²SCAN single point with band energies, 2 runs (14 atoms, 24 k-points): 10 s (bands at 63 k-points) and 13 s (bands at 80 k-points) on 16 vCPUs (Intel Xeon).", "r²SCAN single point with band energies (14 atoms, 24 k-points, bands at 17 k-points): 13 s on 4 vCPUs (Intel Xeon).", "r²SCAN+SOC single point with band energies (14 atoms, 24 k-points, with a search for the band edges over many further k-points): 20 s on 16 vCPUs (Intel Xeon).", "Together these used 15 vCPU-minutes."]}}